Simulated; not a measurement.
{"formula": "CuMnTe4O10", "space_group": "P4_2/nbc", "property": "dielectric response", "method": {"name": "r²SCAN+U (U = 1.7 eV on Mn) finite displacements for the vibrations and the Born charges, by forces and Berry phases, and HSE06 perturbation theory for the electronic permittivity, at 0 K, in its magnetic order", "program": "dft", "known_error": "In our tests of this method on magnetic insulators in which HSE06 gave a value, most of them with a U, the electronic permittivity was typically 5% from the measured one (12 crystals, whose mean errors reached 10%), and the static one typically 7% (15, many measured at room temperature, whose mean errors reached 21%)."}, "notes": ["Perturbation theory here doesn't take r²SCAN with spin, so the electronic permittivity is HSE06's, on the same structure.", "The indices and the reflectance, at normal incidence, hold well below the gap and above the vibrations, and the polarisability is by Clausius and Mossotti's relation. A single permittivity is a mean over directions, and the single index and the reflectance follow from the mean electronic permittivity. The principal indices are listed lowest first, and the birefringence is their spread.", "Tensors have x along a and y in the plane of a and b, and a Born tensor is that of the atom at its site's listed position, with a row for each direction of the field. An element's sites are numbered in the structure's order.", "The listed frequencies are harmonic, at Γ and transverse, with each degenerate set given once. Stability away from Γ wasn't calculated.", "The values leave out spin–orbit coupling.", "The remaining notes are on the crystal's structure and ground state.", "r²SCAN+U can choose the wrong magnetic order, or give one to a crystal that really has none."], "caution": "Some of these results are doubtful; see the notes after them.", "structure": {"origin_choice": 2, "cell": {"a": 8.799, "c": 12.725}, "sites": [["Cu", "4c", 0.25, 0.25, 0.25], ["Mn", "4a", 0.25, 0.25, 0], ["Te", "16k", 0.0378, 0.5703, 0.1174], ["O", "8j", 0.5477, 0.5477, 0.25], ["O", "16k", 0.0215, 0.1214, 0.9515], ["O", "16k", 0.1152, 0.1705, 0.3619]], "relaxed_in": "r²SCAN+U (U = 1.7 eV on Mn)", "starting_structure": "a calculated one from the Materials Project"}, "values": {"static_permittivity": 13.9, "electronic_permittivity": 3.96, "ionic_permittivity": 9.93, "refractive_index": 1.99, "principal_refractive_indices": [1.9, 1.9, 2.159], "birefringence": 0.259, "reflectance_below_the_gap": 0.11, "electronic_polarisability_Å3_per_formula_unit": 29.2, "static_permittivity_tensor": [[7.85, 0, 0], [0, 7.85, 0], [0, 0, 26.0]], "electronic_permittivity_tensor": [[3.61, 0, 0], [0, 3.61, 0], [0, 0, 4.66]], "born_charges_e": [{"site": "Cu", "mean": 2.25, "tensor": [[2.16, 0.39, 0], [0.39, 2.16, 0], [0, 0, 2.43]]}, {"site": "Mn", "mean": 2.48, "tensor": [[2.61, 0, 0], [0, 2.37, 0], [0, 0, 2.47]]}, {"site": "Te", "mean": 4.04, "tensor": [[2.91, -0.98, -0.05], [-1.1, 3.35, -0.29], [0.26, -0.68, 5.85]]}, {"site": "O1", "mean": -2.41, "tensor": [[-1.27, -0.28, 0.35], [-0.28, -1.27, -0.35], [1.28, -1.28, -4.68]]}, {"site": "O2", "mean": -2.13, "tensor": [[-1.04, -0.5, -0.16], [-0.07, -2.33, -0.29], [0.59, -0.63, -3.03]]}, {"site": "O3", "mean": -1.88, "tensor": [[-1.42, -0.91, 0.19], [-0.27, -2.52, 0.21], [0.09, 0.47, -1.7]]}], "infrared_active_frequencies_cm-1": [36, 58, 64, 85, 95, 107, 113, 118, 128, 151, 167, 185, 188, 194, 196, 215, 270, 270, 288, 303, 314, 333, 363, 395, 399, 429, 433, 459, 563, 575, 620, 637, 659, 711, 722, 744], "permittivity_that_each_adds": [0.21, 0.0, 0.0, 0.21, 0.26, 1.52, 0.07, 0.21, 0.04, 0.0, 0.39, 1.04, 0.25, 0.0, 0.38, 0.25, 0.59, 0.12, 0.0, 2.69, 0.03, 0.26, 0.0, 0.01, 0.29, 0.03, 0.01, 0.01, 0.41, 0.06, 0.36, 0.18, 0.0, 0.0, 0.03, 0.02], "other_optical_frequencies_cm-1": [43, 54, 57, 74, 75, 76, 89, 90, 95, 97, 100, 100, 102, 105, 124, 131, 131, 136, 138, 143, 145, 146, 152, 157, 157, 158, 159, 161, 174, 175, 185, 186, 196, 198, 200, 200, 203, 205, 210, 219, 221, 230, 238, 239, 243, 245, 256, 261, 263, 264, 305, 307, 325, 329, 338, 344, 349, 350, 359, 361, 371, 379, 381, 384, 386, 406, 413, 416, 438, 442, 450, 451, 462, 465, 466, 476, 482, 485, 486, 486, 487, 489, 584, 614, 618, 648, 654, 662, 668, 670, 681, 685, 688, 692, 694, 711, 713, 717, 725, 730, 742, 750, 751, 765], "highest_polar_longitudinal_frequency_cm-1": 758}, "ground_state": {"method": "r²SCAN+U", "program": "dft", "energy_above_hull_meV_per_atom": 0, "magnetic_order": "antiferromagnetic", "kind_of_order_is_decided_in_this_method": false}, "notes_on_the_results": {"notes": ["Of the 9.93 that the ions add to the mean permittivity, 2.69 comes from the vibration at 303 cm⁻¹ (kinetic energy 83% O), 1.52 from that at 107 cm⁻¹ (37% Te, 35% O, 18% Mn and 11% Cu) and 1.04 from that at 185 cm⁻¹ (74% O and 19% Cu). The lowest vibration that adds 0.1 or more is at 36 cm⁻¹ (76% Te and 23% O), and adds 0.21. The polar vibrations' mean frequency, weighted by what each adds and taken over inverse squares, is 142 cm⁻¹.", "The lowest optical vibration's kinetic energy is 76% Te and 23% O, and the highest one's 93% O.", "Where the gap without exact exchange is narrow or closed, as it is here, HSE06's electronic permittivity can be far off.", "The structure's symmetry forbids piezoelectricity.", "For comparison, the crystal was relaxed again and calculated wholly in PBEsol, with a U of 7 eV on Cu and 3.9 eV on Mn. Its volume there is 1.0% smaller. Its gap on the k-mesh is then 1.60 eV. That gives a mean electronic permittivity of 4.72 and a static one of 15.6, with the lowest vibration at 32 cm⁻¹. That relaxation, and any run in PBEsol with phonons or Berry phases, count in this record's times, but not in its values.", "The remaining notes are on the crystal's structure and ground state.", "The magnetic order is undecided, since the lowest states are too close to rank with confidence.", "The crystal has moments on Cu, which has no U, and in our tests on such compounds the gap in r²SCAN+U was typically a third of HSE06's."]}, "run_times": {"this_property": ["r²SCAN+U finite-difference Γ-point phonons with their ground state (64 atoms, 36 k-points, spin-polarised): 86 min on 16 vCPUs (Intel Xeon).", "r²SCAN+U single point with Berry-phase polarisation, 26 runs (64 atoms, 75 k-points, spin-polarised): 71 s to 7.7 min each on 16 vCPUs, summing to 89 min.", "HSE06 single point (64 atoms, 8 k-points, spin-polarised): 2.7 min on 16 vCPUs (AMD EPYC).", "HSE06 DFPT permittivity and Born charges with their ground state (64 atoms, 8 k-points, further k-points of its own for the field's response, spin-polarised): 40 min on 32 vCPUs (Intel Xeon).", "PBEsol+U single point, 3 runs (64 atoms, spin-polarised): from 21 s (18 k-points) to 62 s (36 k-points) on 16 vCPUs, summing to 1.7 min.", "PBEsol+U search for the lowest filling of the orbitals (64 atoms, 4 k-points, spin-polarised, light settings): 1.7 min on 4 vCPUs (Intel Xeon).", "PBEsol+U relaxation (64 atoms, 18 k-points, spin-polarised, 7 steps): 42 s on 16 vCPUs (AMD EPYC).", "PBEsol+U single point with band energies, 2 runs (64 atoms, 36 k-points, spin-polarised): 50 s (bands at 16 k-points) and 68 s (bands at 6 k-points) on 16 vCPUs.", "PBEsol+U DFPT Γ-point phonons, permittivity and Born charges with their ground state (64 atoms, 3×3×3 k-mesh, further k-points of its own for the field's response, spin-polarised): 18 min on 16 vCPUs (AMD EPYC).", "Together these used 75 vCPU-hours."]}}